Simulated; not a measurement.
{"formula": "MgWO4", "space_group": "P2/c", "property": "the electronic and static permittivities, Born charges and optical vibrations at Γ", "method": {"name": "the dielectric response, starting from the crystal as relaxed in PBE0", "program": "our DFT code", "run_in": "PBE0", "as_run": ["Our DFT code calculated the response to a field and the vibrations at Γ by perturbation theory in PBE0, for the relaxed crystal. The force constants come from a coarser k-mesh than usual, and are corrected by the change that r²SCAN shows between the two."], "by_quantity": ["birefringence: PBE0, of the electrons alone, at long wavelengths; in size", "refractive index: PBE0, of the electrons alone, at long wavelengths"], "in_general": "Perturbation theory gives the electronic permittivity and, except in most magnets, the Born charges. Where it can't take the ground state's functional, another stands in. Harmonic vibrations give the ions' part. Against measurements, r²SCAN's electronic permittivity was typically 5% off (HSE06's 2%), at worst 31% high or 66% low, and the top frequency 3%. Across 120 crystals, r²SCAN's static permittivity was typically 4% off below 20, and 21% above. Our DFT code gives the electrons' response and force constants. A repeat uses VASP. Our own scripts take slopes where runs give only forces or Berry phases, impose symmetry and sum rules, find the modes, and apply Gonze and Lee's formulas."}, "notes": ["Our DFT code calculated the response to a field and the vibrations at Γ by perturbation theory in PBE0, for the relaxed crystal. The force constants come from a coarser k-mesh than usual, and are corrected by the change that r²SCAN shows between the two."], "structure": {"cell": {"a": 4.691, "b": 5.685, "c": 4.918, "beta": 90.67}, "sites": [["Mg", "2e", 0, 0.1728, 0.25], ["W", "2f", 0.5, 0.6818, 0.25], ["O", "4g", 0.2438, 0.1245, 0.6008], ["O", "4g", 0.2856, 0.3928, 0.0627]], "relaxed_in": "PBE0", "starting_structure": "a measured one from the Crystallography Open Database"}, "values": {"electronic_permittivity": 3.87, "static_permittivity": 13.5, "refractive_index": 1.968, "birefringence": 0.179, "lowest_optical_vibration_at_Γ_in_cm⁻¹": 97, "highest_vibration_at_Γ_without_the_longitudinal_shift_in_cm⁻¹": 942, "highest_vibration_at_Γ_with_the_longitudinal_shift_in_cm⁻¹": 947}, "notes_on_the_results": {"notes": ["Electronic permittivity ε∞, with the ions held: 3.76 along b, and from 3.57 to 4.28 in the plane of a and c, with a mean of 3.87. Well below the gap and above the vibrations, the mean gives a refractive index of 1.968, and the birefringence is 0.179.", "Born charges in e, as means over directions: Mg +2.63 (principal values +2.34, +2.47 and +3.09), W +5.83 (principal values +4.61, +5.61 and +7.27), O1 −2.03 (principal values −3.77, −1.29 and −1.04), O2 −2.20 (principal values −3.68, −1.92 and −1.01).", "Static permittivity, with the ions free and the cell held: 11.2 along b, and from 11.4 to 17.8 in the plane of a and c, with a mean of 13.5. Of the 9.59 that the ions add to the mean, 2.02 comes from the vibration at 250 cm⁻¹ (kinetic energy 77% O and 19% W), 1.14 from that at 298 cm⁻¹ (58% Mg, 32% O and 10% W) and 0.99 from that at 345 cm⁻¹ (67% Mg and 28% O). The lowest vibration that adds 0.1 or more is at 194 cm⁻¹ (71% O and 23% Mg), and adds 0.60. The polar vibrations' mean frequency, weighted by what each adds and taken over inverse squares, is 299 cm⁻¹.", "Optical vibrations at Γ, without the longitudinal shift, run from 97 to 942 cm⁻¹, and number 33. The lowest one's kinetic energy is 90% W, and the highest one's 96% O. With the field that a long polar wave brings, the highest frequency in any direction is 947 cm⁻¹."]}, "run_times": {"this_calculation": ["Our DFT code, PBE0 DFPT Γ-point phonons with their ground state (12 atoms, 36 k-points): 18 min on 16 vCPUs (Intel Xeon).", "Our DFT code, r²SCAN DFPT Γ-point phonons with their ground state, 2 runs (12 atoms): 41 s (36 k-points) and 2.3 min (72 k-points) on 16 vCPUs (Intel Xeon).", "Our DFT code, PBE0 single point (12 atoms, 3×3×3 k-mesh): 39 s on 16 vCPUs (Intel Xeon).", "Our DFT code, PBE0 DFPT permittivity and Born charges with their ground state, 2 runs (12 atoms): 72 s (3×3×3 k-mesh) and 10 min (72 k-points) on 16 vCPUs (Intel Xeon).", "Together these used 8.8 vCPU-hours."]}}